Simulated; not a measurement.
{"formula": "LaZrTi", "space_group": "P4/nmm", "property": "plasma frequency and Fermi velocity", "method": {"name": "r²SCAN", "program": "The DFT code and BoltzTraP2 26.3.1", "known_error": "In our tests on 28 metals, its plasma frequencies missed the measured ones by 13% in the median and were mostly too high, most of all in the magnets Fe and FeSn, at 1.7 and 2.6 times the measured."}, "notes": ["BoltzTraP2 interpolated the bands from 330 irreducible k-points. The sums over the Fermi surface are at 300 K, without spin–orbit coupling. The plasma frequency is Drude's, unscreened. All electrons are taken to have one mean free path λ, which isn't calculated. Correlations that make electrons heavier are left out."], "structure": {"origin_choice": 2, "cell": {"a": 3.508, "c": 12.223}, "sites": [["La", "2c", 0.25, 0.25, 0.1142], ["Zr", "2c", 0.25, 0.25, 0.6896], ["Ti", "2c", 0.25, 0.25, 0.4525]], "relaxed_in": "r²SCAN", "starting_structure": "a calculated one from the Alexandria database"}, "values": {"plasma_frequency_eV": 3.5, "rms_fermi_velocity_1e5_m_per_s": 3.35, "resistivity_times_mean_free_path_1e-16_ohm_m2": 14.0, "lowest_plasma_frequency_eV": 2.86, "highest_plasma_frequency_eV": 3.78, "resistivity_times_mean_free_path_along_best_axis_1e-16_ohm_m2": 12.0, "resistivity_times_mean_free_path_along_worst_axis_1e-16_ohm_m2": 21.3}, "ground_state": {"method": "r²SCAN", "program": "dft", "energy_above_hull_meV_per_atom": 115, "magnetic_order": "none"}, "notes_on_the_results": {"notes": ["The plasma frequency is 3.78 eV in the ab plane and 2.86 along c, with a root mean square of 3.50. On their own k-mesh, these sums have 1.05 states per eV and atom at the Fermi level.", "The resistivity times λ is 12.0 × 10⁻¹⁶ Ω m² in the ab plane and 21.3 along c, with a harmonic mean of 14.0."]}, "run_times": {"this_property": ["r²SCAN single point with band energies, 2 runs (6 atoms, 288 k-points): 13 s (bands at 63 k-points) and 17 s (bands at 140 k-points) on 4 vCPUs (AMD EPYC).", "r²SCAN single point with band energies, 3 runs (6 atoms, 288 k-points): from 11 s (bands at 330 k-points) to 14 s (bands at 320 k-points) on 16 vCPUs, summing to 38 s.", "BoltzTraP2, band interpolation and Boltzmann transport, 3 runs (6 atoms, 7 bands): from 4 s (63 irreducible k-points) to 5 s (140 irreducible k-points) on 4 vCPUs (Intel Xeon), summing to 13 s.", "Together these used 13 vCPU-minutes."]}}